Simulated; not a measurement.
{"formula": "LuAlSi", "space_group": "Cmcm", "property": "Seebeck coefficient against doping and temperature", "of": {"carriers": "electrons"}, "method": {"name": "Boltzmann equation at a constant relaxation time, on r²SCAN's bands with spin–orbit coupling", "program": "The DFT code and BoltzTraP2 26.3.1", "known_error": "In our tests on six undoped semimetals at 300 K, it had the wrong sign in four, and missed the measured coefficients by 9 to 177 μV/K. In later tests with the DFT code on ScAs and WSi₂, whose bands overlap by over 1 eV, it had the right signs, and missed their small coefficients by up to 7 μV/K. Our only test on a doped crystal whose bands overlap by over 0.1 eV in r²SCAN was Cu₃SbSe₄, which is really a semiconductor, and there it missed measured coefficients by up to 340 μV/K."}, "notes": ["Each mass is that of one parabolic band with as many electrons and the same conductivity or Seebeck coefficient. Those are of the electrons alone, and count the undoped crystal's own among them. The Seebeck mass is null where no such band was found.", "The values without an axis are for grains of all orientations side by side.", "While one sign of carrier conducts, the coefficient depends on how the relaxation time changes with energy, and not on its length. The second set of values has scattering in proportion to the density of states, which in doped crystals missed measurements by more, nearly always falling short, and sometimes had the wrong sign. Among undoped semimetals it had the measured sign in CoSi, NbP, NbAs, TaAs and ScAs, but on r²SCAN's bands not in Fe₂VAl.", "Doping only moves the Fermi level in the static crystal's bands, which is crude at 10²¹ per cm³. Phonon drag and polarons are left out, and whether the crystal can be so doped or so heated isn't calculated."], "caution": "Some of these results are doubtful; see the notes after them.", "values": {"seebeck_coefficient_microvolt_per_K": null}, "structure": {"cell": {"a": 3.941, "b": 9.996, "c": 5.586}, "sites": [["Lu", "4c", 0, 0.305, 0.25], ["Al", "4a", 0, 0, 0], ["Si", "4c", 0, 0.6019, 0.25]], "relaxed_in": "r²SCAN", "starting_structure": "a calculated one from the Materials Project"}, "ground_state": {"method": "r²SCAN", "program": "dft", "energy_above_hull_meV_per_atom": 0, "magnetic_order": "none"}, "notes_on_the_results": {"notes": ["The interpolation misses further points by about 25 meV, which is more than our check allows. So the figures are only a guide, and aren't counted as this crystal's values.", "The undoped crystal's own electrons and holes change the coefficient by 10 μV/K or more up to 10²¹ per cm³ at 300 K, up to 10²¹ at 600 K and up to 10²¹ at 900 K, and the second set's often at heavier doping and lower temperature too. Those values, of which some even have their sign reversed, hang on the overlap, and on giving electrons and holes the same relaxation time. r²SCAN can close a real gap.", "The bands have an overlap of 1.74 eV, against an overlap of 1.60 eV without spin–orbit coupling. A narrow gap or an overlap can change much with the method, and these results with it.", "Within 0.3 eV of their bottom, the conduction bands have minima at a point near k = (0.41, 0.03, 0.15) (4 valleys). Here k is in the reciprocal axes of the conventional cell. Valleys with a barrier of under 15 meV between them count as one.", "BoltzTraP2 interpolated the bands from 743 k-points that symmetry leaves distinct, and misses further points in and around the overlap by about 25 meV.", "If the real crystal has a gap, even HSE06 may leave it too narrow or closed, since the structure was relaxed without one, which can move the bonds that set it.", "The undoped values hang on the overlap, and the coefficient above all on the assumption that electrons and holes have the same relaxation time.", "No doping that was calculated gives the coefficient the carriers' own sign, so they have no power factor."]}, "run_times": {"this_property": ["r²SCAN+SOC single point with band energies, 4 runs (6 atoms, 540 k-points): from 9 s (bands at 83 k-points) to 25 s (bands at 260 k-points) on 16 vCPUs (AMD EPYC), summing to 75 s.", "BoltzTraP2, band interpolation and Boltzmann transport (6 atoms, 10 bands, 743 irreducible k-points): 40 s on 4 vCPUs (Intel Xeon).", "BoltzTraP2, band interpolation and search for valleys (6 atoms, 10 bands, 743 irreducible k-points): 33 s on 4 vCPUs (Intel Xeon).", "Together these used 25 vCPU-minutes."]}}